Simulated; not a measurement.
{"formula": "Ba3CaRu2O9", "space_group": "P6_3/mmc", "property": "surface energy and band edges", "of": {"face": "(1 0 -1 1)", "terminations": ["Ca, with Ba2O6 at 1.27 Å beneath it as cut", "Ba, with O at 0.08 Å and O at 0.61 Å beneath it as cut"]}, "method": {"name": "r²SCAN on a slab", "program": "dft"}, "notes": ["The cut isn't flat, but goes round some atoms.", "The cut breaks 24.1 Ba–O (2.93 to 3.13 Å), 4.4 Ca–O (2.24 Å) and 1.1 Ru–O (1.88 Å) bonds per nm², for the two new faces together.", "The slab's two sides differ, so its energy and stress are their means, and any pair of numbers is in the order of the terminations.", "The slab is bare and stoichiometric. A learned potential (PET-OMat) chose its cut.", "The remaining notes are on the crystal's structure and ground state.", "r²SCAN can choose the wrong magnetic order, or give one to a crystal that really has none."], "caution": "Some of these results are doubtful; see the notes after them.", "structure": {"cell": {"a": 5.906, "c": 14.592}, "sites": [["Ba", "2b", 0, 0, 0.25], ["Ba", "4f", "1/3", "2/3", 0.0954], ["Ca", "2a", 0, 0, 0], ["Ru", "4f", "1/3", "2/3", 0.6585], ["O", "6h", 0.5155, 0.031, 0.25], ["O", "12k", 0.1779, 0.3558, 0.5896]], "relaxed_in": "r²SCAN", "starting_structure": "a measured one from the Crystallography Open Database", "slab": {"atoms": 150, "thickness_A": 24.1, "surface_cell": {"a": 5.91, "b": 15.74, "gamma": 79.2}}}, "values": {"mean_surface_energy_J_per_m2": null, "ionisation_energy_eV": null, "electron_affinity_eV": null}, "ground_state": {"method": "r²SCAN", "program": "dft", "energy_above_hull_meV_per_atom": 0, "magnetic_order": "antiferromagnetic"}, "notes_on_the_results": {"notes": ["As cut, the slab has an electric field inside, from a polar cut or from charge that passes between its sides, and it wasn't relaxed. Another termination of this face needn't have one. Such a field tilts a slab's levels, and makes its energy depend on its thickness. So its figures are unreliable, and none is given as a value.", "The remaining notes are on the crystal's structure and ground state.", "Without a U, the gap in r²SCAN of a compound with moments on an open d shell can be several times too narrow.", "The ground state leaves out spin–orbit coupling, which is strong on Ru, and can change or remove the moments, and with them the order and any gap."], "on_the_method": {"known_error": "None applies, since it gives no value."}}, "run_times": {"this_property": ["The learned potential PET-OMat, first guess at the structure, which DFT may not use (30 atoms): 12 s on 4 vCPUs (AMD EPYC).", "The learned potential PET-OMat, screening and relaxations of candidate slabs, 5 runs: from 63 s (at most 96 atoms, 1 face) to 17 min (at most 200 atoms, 9 faces) on 16 vCPUs, summing to 26 min.", "r²SCAN relaxation in a fixed cell, 8 runs (spin-polarised, cell with vacuum): from 90 s (60 atoms, 6 k-points, 6 steps) to 11 min (120 atoms, 3 k-points, 10 steps) on 16 vCPUs (Intel Xeon), summing to 42 min.", "r²SCAN relaxation in a fixed cell, 2 runs (14 k-points, spin-polarised, cell with vacuum): 14 min (120 atoms, 7 steps) and 22 min (180 atoms, 6 steps) on 32 vCPUs (Intel Xeon).", "r²SCAN single point, 4 runs (spin-polarised, cell with vacuum): from 17 min (120 atoms, 30 k-points) to 44 min (180 atoms, 30 k-points) on 32 vCPUs (Intel Xeon), summing to 2.1 h.", "r²SCAN single point, 20 runs (spin-polarised): from 42 s (60 atoms, 3 k-points, cell with vacuum) to 20 min (150 atoms, 8 k-points, cell with vacuum) on 16 vCPUs (Intel Xeon), summing to 1.7 h.", "r²SCAN single point, 3 runs (30 atoms, spin-polarised): from 75 s (32 k-points) to 3.9 min (40 k-points) on 4 vCPUs (Intel Xeon), summing to 8.1 min.", "HSE06 single point, 4 runs (spin-polarised): from 1.9 min (30 atoms, 32 k-points) to 14 min (60 atoms, 6 k-points, cell with vacuum) on 16 vCPUs (Intel Xeon), summing to 29 min.", "HSE06 single point (120 atoms, 4 k-points, spin-polarised, cell with vacuum): 8.3 min on 32 vCPUs (AMD EPYC).", "r²SCAN single point with band energies (30 atoms, 32 k-points, bands at 1 k-point, spin-polarised): 73 s on 4 vCPUs (Intel Xeon).", "r²SCAN single point with band energies, 3 runs (bands at 18 k-points, spin-polarised, cell with vacuum): from 6.4 min (90 atoms, 8 k-points) to 13 min (120 atoms, 15 k-points) on 16 vCPUs (Intel Xeon), summing to 28 min.", "Together these used 152 vCPU-hours.", "These runs were for 8 cuts of its faces together."]}}